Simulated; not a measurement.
{"formula": "KO2", "space_group": "Immm", "property": "relaxed structure and ground state", "method": {"name": "r²SCAN0", "program": "dft", "in_general": "The crystal is relaxed with density functional theory in a plane-wave PAW code, using r²SCAN0, a hybrid of r²SCAN with a quarter of exact exchange, with spin. DFT starts from a learned potential's guess (PET-MAD or PET-OMat) where that lies near the starting structure, and from the starting structure too where the guess goes far. A few collinear magnetic orders are tried wherever a moment survives, and the relaxation keeps the starting symmetry unless such an order lowers it. All this is at 0 K, for perfectly ordered crystals, without zero-point energy, spin–orbit coupling, a Hubbard U or long-range dispersion forces. Here r²SCAN relaxes each crystal first and searches its magnetic orders. r²SCAN0 then relaxes it again on a coarser k-mesh, and its energy is corrected to the usual mesh by the change that r²SCAN shows between the two. In HSE06, where we tested it, that leaves an error of about 2 meV per atom in an insulator, and up to 20 in a metal. Where both functionals give a crystal no moments and a gap of over 0.15 eV, and r²SCAN shows that the coarser mesh displaces its structure, that is corrected in the same way."}, "caution": "Some of these results are doubtful; see the notes after them.", "values": {"volume_Å3_per_atom": 16.84, "density_g_per_cm3": 2.34, "formation_energy_eV_per_atom": -0.908, "band_gap_eV": 3.5, "least_direct_gap_eV": 3.87, "magnetic_order": "antiferromagnetic", "net_spin_moment_μB_per_formula_unit": 0.0, "largest_atomic_spin_moment_μB": 0.32}, "structure": {"cell": {"a": 3.669, "b": 4.08, "c": 6.748}, "sites": [["K", "2a", 0, 0, 0], ["O", "4i", 0, 0, 0.4029]], "relaxed_in": "r²SCAN0", "starting_structure": "a measured one from the Crystallography Open Database", "before_relaxation": {"space_group": "I4/mmm", "cell": {"a": 4.033, "c": 6.699}, "sites": [["K", "2a", 0, 0, 0], ["O", "4e", 0, 0, 0.4045]]}}, "measured": ["Measured at an unlisted temperature, in space group I4/mmm: a = 4.033 Å and c = 6.699 Å (Abrahams and Kalnajs, Acta Crystallographica 8, 503, 1955; COD 2310803). The relaxed volume is 7.3% smaller. The relaxed crystal is less symmetric than the measured one: its cell's shape differs by strains of up to 6.9%, and its atoms are displaced by up to 0.01 Å."], "notes_on_the_results": {"notes": ["Relaxed KO₂: space group Immm, 3 atoms in the primitive cell, 16.84 Å³ per atom, 2.34 g/cm³", "The crystal began in space group I4/mmm with 3 atoms in the primitive cell, and lost some of that symmetry.", "Neighbours: K has 10 O (2 at 2.72 and 8 at 2.82 Å). O has 1 O at 1.31 Å and 5 K (1 at 2.72 and 4 at 2.82 Å). The shortest K–K distance is 3.67 Å.", "Formation energy: −0.908 eV per atom, from bcc K (space group Im-3m) and O₂ molecules.", "Magnetism: antiferromagnetic, with no net moment. Spins are parallel out to 1.31 Å, and opposed in half of the O–O pairs at 3.43 Å and in all at 3.67 Å. The moments within atomic spheres, whose radii are about 0.4 of each atom's shortest bond and so grow with it, are O ±0.32 μB. r²SCAN searched the magnetic orders from five collinear starts, and its best with opposed spins was then relaxed in r²SCAN0, as were parallel spins. In r²SCAN0 it lies 1.2 meV per O below them. r²SCAN ranked the orders without a gap, which changes the couplings, so an order that wasn't tried in r²SCAN0 may lie lower. In r²SCAN itself, the best order with opposed spins lies 3.2 meV per O above parallel spins.", "r²SCAN had relaxed the crystal to 16.80 Å³ per atom.", "The first relaxation, in r²SCAN, ended with no gap, so r²SCAN0 was also started from the starting structure. That start ended within 4 meV per atom of the first, which is too near to rank them on these k-meshes. The first one's result is given.", "Band gap (r²SCAN0): 3.50 eV, indirect. The least direct gap is 3.87 eV. That is in the zone of the magnetic cell, which is twice as large as the crystal's primitive cell and folds its bands. On this structure r²SCAN's gap is 0.45 eV, and its least direct gap is 0.78 eV."]}, "run_times": {"this_calculation": ["r²SCAN single point, 28 runs: from 3 s (3 atoms, 200 k-points, spin-polarised) to 32 s (6 atoms, 2,304 k-points, spin-polarised) on 4 vCPUs, summing to 4.0 min.", "r²SCAN single point, 3 runs (6 atoms, spin-polarised): from 6 s (1,008 k-points) to 14 s (2,304 k-points) on 16 vCPUs (AMD EPYC), summing to 28 s.", "r²SCAN relaxation, 5 runs (spin-polarised): from 6 s (3 atoms, 800 k-points, 6 steps) to 49 s (3 atoms, 4,500 k-points, 5 steps) on 4 vCPUs, summing to 2.2 min.", "r²SCAN0 single point, 4 runs (6 atoms, spin-polarised): from 10 s (75 k-points) to 70 s (256 k-points) on 16 vCPUs (AMD EPYC), summing to 2.1 min.", "r²SCAN0 relaxation, 4 runs (6 atoms, spin-polarised): from 9 s (81 k-points, 2 steps) to 80 s (256 k-points, 5 steps) on 16 vCPUs (AMD EPYC), summing to 3.2 min.", "r²SCAN0 single point (3 atoms, 6×6×6 k-mesh, spin-polarised): 16 s on 16 vCPUs (AMD EPYC).", "r²SCAN0 relaxation (3 atoms, 6×6×6 k-mesh, spin-polarised, 5 steps): 57 s on 16 vCPUs (AMD EPYC).", "r²SCAN single point with band energies, 2 runs (6 atoms, 1,008 k-points, spin-polarised): 14 s (bands at 316 k-points) and 17 s (bands at 40 k-points) on 16 vCPUs (AMD EPYC).", "r²SCAN0 single point with band energies (6 atoms, 75 k-points, bands at 4 k-points, spin-polarised): 11 s on 16 vCPUs (AMD EPYC).", "Together these used 2.5 vCPU-hours."]}}